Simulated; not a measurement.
{"formula": "AlSiS", "space_group": "R-3m", "property": "refractive index and optical absorption", "method": {"name": "r²SCAN+rVV10 by independent particles, moved to HSE06's gap, without excitons, local fields, phonons or spin–orbit coupling", "program": "dft", "known_error": "In our tests on 54 crystals with direct gaps over 1.2 eV, it missed the refractive index measured below the gap by 3% on average, while Abbe numbers were about a quarter too high, and absorption near the edge was often only half the measured."}, "notes": ["Local fields would lower the index and the absorption most for light polarised perpendicular to its layers. In our tests on four layered semiconductors, that index less the one within the layers was 0.2 to 0.6 too high, so a large birefringence may be half the real one, and a small one many times too small or of the wrong sign.", "The onsets share the error of HSE06's gap. In our tests on 150 semiconductors to which it gave 1 to 4 eV, HSE06 missed the measured gap by 0.3 eV on average, and was up to about 1 eV too narrow in ionic ones.", "Coordinates of k are in the reciprocal axes of the conventional cell."], "caution": "The crystal's structure or ground state is in some doubt; see the notes after the results.", "structure": {"cell": {"a": 3.698, "c": 32.563}, "sites": [["Al", "6c", 0, 0, 0.2544], ["Si", "6c", 0, 0, 0.1799], ["S", "6c", 0, 0, 0.3828]], "relaxed_in": "r²SCAN+rVV10", "starting_structure": "a calculated one from the Alexandria database"}, "values": {"refractive_index_at_long_wavelengths": 2.66, "electronic_permittivity": 7.05, "refractive_index_at_589_nm": 2.88, "refractive_index_at_589_nm_by_polarisation": {"across c": 2.91, "along c": 2.82}, "birefringence_at_long_wavelengths": 0.087, "birefringence_at_589_nm": 0.087, "abbe_number": null, "onset_of_direct_absorption_at_1_per_μm_eV": 2.8, "onset_above_band_gap_eV": 1.31, "onset_of_direct_absorption_at_10_per_μm_eV": 3.33, "direct_absorption_at_589_nm_per_μm": 0, "efficiency_of_an_ideal_solar_cell_0.5_μm_thick_by_direct_absorption_percent": 3.7}, "ground_state": {"method": "r²SCAN+rVV10", "program": "dft", "energy_above_hull_meV_per_atom": 24, "magnetic_order": "none"}, "notes_on_the_results": {"notes": ["Every transition is moved up by 0.31 eV, which makes the least direct gap 2.16 eV, as in HSE06. The band gap in HSE06 is 1.49 eV, and without phonons nothing is absorbed between the two.", "The transition across r²SCAN+rVV10's least direct gap, at the zone-boundary point k = (0, 0, 1.5), is weak: its Kane energy 2|p|²/m is 0.01 eV, as a mean over polarisations (0.02 across c and 0.00 along c). That is summed over the 2 transitions within about 0.03 eV of the lowest. The first transition at that point whose mean Kane energy is 1 eV or more lies 0.47 eV higher.", "Direct absorption that is under 1 per μm, but can still matter in a thick piece, begins at the least direct gap of 2.16 eV.", "Some polarisation reaches 1 per μm at 2.66 eV, and at 3.11 eV all of them do, a spread of 0.46 eV. By axis, it is first reached at 3.11 eV across c and 2.66 eV along c.", "Up to 9 eV, the mean ε₂, smoothed, has peaks of 11 at 4.4 eV, 17 at 5.0 eV and 13 at 6.3 eV.", "The mean index rises by 0.2110 from 656 to 486 nm, for an Abbe number of 8.9, which doesn't count, since the crystal absorbs at or near those wavelengths.", "Sunlight (AM1.5G) offers 29.4 mA/cm² above the band gap of 1.49 eV, of which a film 500 nm thick on a mirror, with no reflection at its front, absorbs 3.5 by direct transitions. With only the radiative loss of a perfect absorber with that gap, a film's efficiency would be 3.7%. With so indirect a gap a real film also absorbs with a phonon's help, as silicon does, and could be far more efficient.", "The remaining notes are on the crystal's structure and ground state.", "At its size, the gap in r²SCAN+rVV10 is typically 20 to 40% too narrow, by our tests, and can be under half the real one."]}, "run_times": {"this_property": ["HSE06 single point (6 atoms, 128 k-points): 5 s on 16 vCPUs (AMD EPYC).", "r²SCAN+rVV10 single point with independent-particle optics, 2 runs (6 atoms, 128 k-points): 5 s (1 k-point for the optics, 11 empty bands) and 18 s (25 empty bands) on 4 vCPUs (AMD EPYC).", "Together these used 2.9 vCPU-minutes."]}}